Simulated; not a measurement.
{"formula": "C6H16Cu2N2O12", "space_group": "P-1", "property": "effective masses", "method": {"name": "r²SCAN+rVV10 without spin–orbit coupling or phonons, as the bare bands' conductivity masses, averaged over each edge's carriers at 300 K", "program": "The DFT code and BoltzTraP2 26.3.1"}, "notes": ["A carrier's mass is the harmonic mean over directions.", "The distance to the next band is the least at one k-point, among the states within 0.1 eV of the edge.", "The moments are held in their order, which a real crystal may have lost at 300 K. Another order, even of nearly the same energy, can halve or double a heavy mass.", "Values are capped at 50 mₑ. A heavier mass is only rough, and the interpolation's noise can make it far too light.", "Coordinates of k are in the reciprocal axes of the conventional cell.", "The remaining notes are on the crystal's structure and ground state.", "r²SCAN binds monovalent Cu in oxides too weakly against divalent Cu and the metal, by about 0.1 eV for each Cu atom in our test against measurement. So it makes Cu₂O unstable against CuO and Cu, though the real one is stable.", "Without a U, the gap in r²SCAN+rVV10 of a compound with moments on an open d shell can be several times too narrow.", "r²SCAN+rVV10 can choose the wrong magnetic order, or give one to a crystal that really has none."], "caution": "Some of these results are doubtful; see the notes after them.", "structure": {"cell": {"a": 6.68, "b": 7.195, "c": 7.797, "alpha": 74.03, "beta": 89.75, "gamma": 67.2}, "sites": [["N", "2i", 0.0608, 0.3856, 0.328], ["H", "2i", 0.1057, 0.7483, 0.7975], ["H", "2i", 0.1398, 0.0688, 0.3381], ["H", "2i", 0.2968, 0.8707, 0.0783], ["H", "2i", 0.322, 0.1081, 0.7881], ["H", "2i", 0.3364, 0.7052, 0.5383], ["H", "2i", 0.4336, 0.1564, 0.6096], ["H", "2i", 0.412, 0.845, 0.6301], ["H", "2i", 0.5111, 0.674, 0.0662], ["Cu", "2i", 0.2353, 0.5363, 0.2348], ["C", "2i", 0.0224, 0.5835, 0.5272], ["C", "2i", 0.0596, 0.2297, 0.2465], ["C", "2i", 0.1834, 0.2476, 0.083], ["O", "2i", 0.1333, 0.6734, 0.4306], ["O", "2i", 0.1945, 0.1334, 0.9859], ["O", "2i", 0.268, 0.3845, 0.0506], ["O", "2i", 0.3814, 0.7173, 0.1308], ["O", "2i", 0.3905, 0.0525, 0.6919], ["O", "2i", 0.4633, 0.72, 0.5853]], "relaxed_in": "r²SCAN+rVV10", "starting_structure": "a measured one from the Crystallography Open Database"}, "values": {"electron_mass_mₑ": 33, "electron_masses_by_direction_mₑ": {"along [10−1]": 15, "at 5° from b": "over 50", "at 15° from [1−11]": "over 50"}, "electron_density_of_states_mass_mₑ": 20, "effective_density_of_conduction_states_at_300_K_per_cm3": 2.2e+21, "conduction_bottom_at": "zone-boundary point k = (0, 0.5, 0.5)", "distance_to_the_next_conduction_band_of_its_spin_eV": 1.46, "hole_mass_mₑ": 34, "hole_masses_by_direction_mₑ": {"at 15° from [10−1]": 23, "at 5° from [101]": 31, "at 7° from the normal to the ac plane": "over 50"}, "hole_density_of_states_mass_mₑ": 21, "effective_density_of_valence_states_at_300_K_per_cm3": 2.3e+21, "valence_top_at": "zone-boundary point k = (0, 0.5, 0)", "distance_to_the_next_valence_band_of_its_spin_eV": 0.01}, "ground_state": {"method": "r²SCAN+rVV10", "program": "dft", "energy_above_hull_meV_per_atom": 108, "magnetic_order": "antiferromagnetic"}, "notes_on_the_results": {"notes": ["Electrons, whose edge lies at the zone-boundary point k = (0, 0.5, 0.5): 14.9 mₑ along [10−1], 52 at 5° from b and 300 at 15° from [1−11], with a harmonic mean of 33.4. Their density-of-states mass, with all bands and valleys, is 19.6 mₑ. At the edge's own wavevector, the next band of its spin lies 1.66 eV higher. Among the states within 0.1 eV of the edge, that vertical distance falls to about 1.46 eV.", "Holes, whose edge lies at the zone-boundary point k = (0, 0.5, 0): 23.0 mₑ at 15° from [10−1], 31.3 at 5° from [101] and 73 at 7° from the normal to the ac plane, with a harmonic mean of 33.6. Their density-of-states mass, with all bands and valleys, is 20.5 mₑ. At the edge's own wavevector, the next band of its spin lies 0.22 eV lower. Among the states within 0.1 eV of the edge, that vertical distance falls to about 0.01 eV.", "HSE06 puts the conduction bottom at zone-boundary point k = (0.5, 0.5, 0), so the electrons' masses may differ from these.", "HSE06 puts the valence top at zone-boundary point k = (0.5, 0, 0), so the holes' masses may differ from these.", "The gap of these bands, 1.98 eV, is well under HSE06's, 4.40, but HSE06 can overstate the gaps of such compounds, so either may be the nearer.", "The remaining notes are on the crystal's structure and ground state.", "Its volume ends 6% smaller than in the measured structure from which it began. The calculation leaves out thermal and zero-point expansion."], "on_the_method": {"known_error": "We have no test on magnets or on crystals of molecules or on bands as narrow as its electrons' and holes', whose masses depend strongly on the functional, and whose real carriers often hop as small polarons."}}, "run_times": {"this_property": ["r²SCAN+rVV10 single point with band energies, 5 runs (38 atoms, 120 k-points, spin-polarised): from 50 s (bands at 1 k-point) to 2.6 min (bands at 320 k-points) on 16 vCPUs (AMD EPYC), summing to 9.0 min.", "BoltzTraP2, band interpolation and Boltzmann transport (38 atoms, 8 bands, 218 irreducible k-points): 5 s on 4 vCPUs (AMD EPYC).", "Together these used 2.4 vCPU-hours."]}}